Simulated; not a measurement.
{"formula": "ZnZr(SO4)3", "space_group": "R3c", "property": "band gap under pressure", "method": {"name": "r²SCAN, from cells of slightly less and more volume with the shape and atoms relaxed, at 0 K", "program": "dft", "known_error": "In our tests of r²SCAN on nine mostly stiff crystals without moments, the gap's dE/d ln V was on average 1.0 eV from the measured one and its dE/dP 7 meV per GPa, though a soft crystal's error per GPa can be many times that."}, "notes": ["The remaining notes are on the crystal's structure and ground state.", "The gap in r²SCAN is typically 20 to 30% too narrow, by our tests."], "caution": "Some of these results are doubtful; see the notes after them.", "values": {"gap_slope_with_pressure_meV_per_GPa": null, "gap_slope_with_log_volume_eV": null, "least_direct_gap_slope_with_log_volume_eV": null, "hydrostatic_bulk_modulus_GPa": null}, "structure": {"cell": {"a": 8.74, "c": 22.583}, "sites": [["Zn", "6a", 0, 0, 0.0005], ["Zr", "6a", 0, 0, 0.2105], ["S", "18b", 0.0121, 0.2945, 0.1021], ["O", "18b", 0.0285, 0.2083, 0.7615], ["O", "18b", 0.0384, 0.2132, 0.0501], ["O", "18b", 0.1534, 0.4644, 0.8222], ["O", "18b", 0.1598, 0.4693, 0.112]], "relaxed_in": "r²SCAN", "starting_structure": "a calculated one from the Materials Project"}, "ground_state": {"method": "r²SCAN", "program": "dft", "energy_above_hull_meV_per_atom": 0, "band_gap_eV": 4.67, "magnetic_order": "none"}, "notes_on_the_results": {"notes": ["Under pressure the structure rearranges, with atoms moving by up to 0.13 Å, so the numbers that follow may be far off, and don't count as results. With 2% less and more volume (steps of 0.02 in ln V), and the shape and atoms relaxed, the pressure changes by +0.42 and −0.93 GPa, which is a bulk modulus of 33.8 GPa. Each 1% of volume changes a by −0.16% and c by 1.32%. The r²SCAN gap changes by +9 meV when squeezed and by −8 meV when stretched, so dE/d ln V is −0.42 eV and dE/dP is 12.6 meV per GPa. The least direct gap changes by 0 meV when squeezed and by +13 meV when stretched. Those make no single slope. The squeezed side alone gives a dE/d ln V of −0.01 eV and the stretched side 0.63, and neither counts as a result.", "Its elastic constants didn't settle whether the structure is mechanically stable, and these results are for it with its symmetry kept."]}, "run_times": {"this_property": ["r²SCAN relaxation in a fixed cell, 7 runs (34 atoms, 108 k-points): from 23 s (1 step) to 53 s (7 steps) on 16 vCPUs (AMD EPYC), summing to 4.9 min.", "r²SCAN single point with band energies, 3 runs (34 atoms, bands at 24 k-points): from 16 s (25 k-points) to 17 s (3×3×3 k-mesh) on 16 vCPUs (AMD EPYC), summing to 49 s.", "Together these used 92 vCPU-minutes."]}}